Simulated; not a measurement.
{"material": "amorphous Ta₅₀Ti₃₀Pb₂₀ oxide", "nominal_atomic_percent": {"O": 67.21, "Pb": 6.56, "Ta": 16.39, "Ti": 9.84}, "how_its_cells_were_made": "The learned potential PET-MAD-S 1.6 cooled 6 melts of about 98 atoms (starting temperature 4000 to 4400 K) at 87 to 97 K/ps, with its pressure corrected to DFT's, to 45% of their starting temperature, and then to 300 K in a few ps. VASP, in r²SCAN+rVV10 without spin, then relaxed each glass's atoms and volume at 0 K. Springs kept the hot anions from pairing. So fast a quench leaves more disorder than a real glass has, and the composition may really crystallise or unmix.", "cell": "Number 1 of 6. One cell's values scatter about the glass's.", "atoms_in_the_cell": {"O": 67, "Pb": 7, "Ta": 16, "Ti": 10}, "structure": {"method": "A learned potential's quench, last relaxed in r²SCAN+rVV10 by our DFT code.", "cubic_cell_side_angstrom": 11.186, "positions_angstrom": {"O": [[11.04, 7.02, 4.26], [0.49, 3.59, 9.01], [2.66, 0.06, 2.72], [1.94, 7.93, 2.63], [6.7, 7.54, 3.35], [4.33, 8.55, 6.62], [6.02, 4.84, 8.76], [10.91, 5.78, 7.2], [10.68, 3.73, 3.98], [6.07, 1.6, 9.68], [0.76, 7.78, 9.24], [1.73, 2.81, 0.38], [3.09, 3.28, 8.66], [6.19, 5.9, 1.02], [8.43, 7.43, 11.06], [9.84, 0.27, 2.4], [9.92, 5.51, 9.72], [5.09, 9.95, 3.53], [7.98, 9.2, 1.96], [5.36, 10.0, 9.78], [0.26, 9.67, 3.87], [4.16, 1.66, 0.91], [9.04, 2.94, 9.16], [2.23, 2.04, 6.24], [0.01, 7.61, 0.61], [8.8, 1.24, 5.17], [7.7, 9.44, 7.67], [8.3, 10.26, 10.7], [5.76, 8.37, 0.9], [2.81, 9.66, 4.9], [10.73, 10.56, 9.29], [8.56, 0.51, 7.94], [3.26, 8.64, 9.09], [8.31, 4.44, 7.11], [9.52, 8.28, 8.8], [7.32, 0.18, 3.06], [6.5, 9.26, 5.52], [2.57, 6.02, 8.0], [4.95, 3.89, 2.65], [3.42, 0.81, 9.22], [2.6, 6.79, 5.07], [8.89, 5.29, 4.75], [5.07, 2.83, 6.95], [10.08, 10.45, 6.26], [5.72, 5.72, 6.08], [0.26, 1.24, 4.59], [8.32, 1.57, 0.52], [1.67, 5.63, 10.68], [8.61, 9.8, 4.55], [8.86, 6.26, 2.24], [6.08, 0.0, 0.89], [0.85, 8.06, 6.37], [5.03, 1.48, 3.53], [3.99, 4.17, 11.03], [4.11, 0.13, 6.78], [2.95, 5.36, 1.93], [2.33, 3.0, 3.3], [7.01, 3.92, 10.94], [4.8, 6.81, 10.07], [6.42, 0.51, 5.64], [7.01, 3.2, 5.41], [2.73, 7.79, 0.22], [3.68, 10.28, 0.53], [10.4, 3.18, 6.5], [0.33, 5.34, 2.0], [8.25, 2.85, 3.34], [1.56, 4.54, 5.65]], "Pb": [[10.02, 2.45, 1.74], [9.7, 7.65, 6.42], [4.7, 6.0, 3.65], [1.56, 9.69, 8.0], [1.35, 9.91, 1.32], [10.79, 1.04, 7.66], [5.96, 7.64, 7.75]], "Ta": [[1.59, 8.31, 4.48], [3.6, 1.86, 7.52], [8.96, 3.48, 5.21], [4.78, 0.53, 10.53], [10.17, 7.27, 10.28], [6.33, 4.3, 7.01], [1.26, 2.92, 4.76], [7.38, 7.3, 1.47], [6.81, 1.65, 4.09], [7.99, 10.68, 6.29], [10.24, 5.67, 3.33], [10.22, 11.04, 4.22], [4.46, 8.66, 10.83], [10.1, 4.28, 8.23], [2.07, 3.84, 10.15], [4.62, 10.0, 5.55]], "Ti": [[1.54, 6.13, 6.55], [7.84, 10.97, 1.14], [5.52, 5.11, 10.64], [1.68, 6.49, 1.35], [2.38, 7.09, 9.54], [8.99, 10.12, 9.07], [6.92, 9.35, 3.61], [4.29, 0.21, 2.3], [3.56, 3.46, 1.77], [7.63, 2.46, 10.25]]}}, "density": {"method": "The volume that VASP's r²SCAN+rVV10 gave after the learned potential's quench.", "known_error": "It was 4% from the measured density (root mean square) in 45 oxide glasses and dense films.", "g_per_cm3": 7.0}, "thermal_conductivity": {"method": "Calculated by the harmonic theory of Allen and Feldman, in r²SCAN+rVV10 without spin, by our plane-wave PAW DFT code. That relaxed the cell's atoms again at its volume, to 0.003 eV/Å, and found its force constants by perturbation theory, at 500 eV and Γ. They were interpolated to 4×4×4 wavevectors, with the long-ranged forces of the Born charges. A mode's diffusivity sums its couplings to the others by the heat flux, and we gave that sum's delta function a Gaussian's standard deviation of 1.1 meV, which is four spacings of the lower half of the modes. The modes have Bose–Einstein statistics, and the structure is frozen at every temperature. Anharmonicity, the long free paths of sound waves, any electrons' heat and a film's interfaces are left out.", "known_error": "It usually reads low, and it failed its check on films. For about 55 bulk oxide glasses at room temperature, it gave a median 0.8 of the measured value, and 0.65 to 1.1 for eight in ten. About a quarter of those were measured as diffusivities, which we multiplied by our own heat capacities. For 19 oxide and nitride films the median was 0.8 too, but that range was 0.5 to 1.6, and it predicted the changes between one laboratory's films no better than assuming none. In–Zn and In–Ga–Zn oxides read 0.45 to 0.75, and no oxide of Hf or Zr could be checked. Other temperatures are nearly unchecked, and the cold values can be much lower still, as Si₃N₄'s was at 100 K.", "at_300_k_w_per_m_k": 0.698, "along_x_y_and_z_at_300_k_w_per_m_k": [0.67, 0.707, 0.719], "by_temperature_w_per_m_k": {"100 K": 0.352, "150 K": 0.483, "200 K": 0.578, "250 K": 0.647, "300 K": 0.698, "400 K": 0.765, "500 K": 0.803, "600 K": 0.827}}, "dielectric_response": {"method": "Perturbation theory in r²SCAN+rVV10 by our DFT code, on a shifted 2×2×2 mesh, with the ions' part from the harmonic modes at Γ. One soft mode can dominate that part in a cell.", "known_error": "These weren't themselves checked against measurements. In 356 oxide cells both constants were a median 2% above those of a method in VASP, whose static constant erred by about 25% against measured oxides. That one was 1.6 to 1.8 times too high for five of nine films with much La or Zr, and only 0.4 to 0.6 of the four highest measured constants, those of Nb₂O₅, SrTa₂O₆, LaLuO₃ and a bismuth borate.", "electronic_dielectric_constant": 4.72, "static_dielectric_constant": 27.7, "mean_born_charges_e": {"O": -2.58, "Pb": 3.19, "Ta": 6.26, "Ti": 5.05}}, "run_times": ["r²SCAN+rVV10 relaxation, perturbation theory with a field and Allen–Feldman sums in our DFT code (100 atoms): 733 s on 16 vCPUs (AMD EPYC)."]}